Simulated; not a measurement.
{"title": "On YF₃(010) with one added YF₃ unit, one Y atom takes 2 CH₃ in exchange for the surface's halide", "sort": "ligand exchange", "process": "A model of a step in thermal atomic layer etching. Materials and reagents are varied systematically, so this pair needn't be a known or workable etch.", "surface": "YF₃(010) with one added YF₃ unit. The reacting atom is the added Y. It starts with 6 F as neighbours, of which 1 F is terminal.", "notation": "Each energy is that of its equation's right side less the left, so it's negative where energy is released. What isn't in square brackets is a gas.", "series": [{"series": "On fluorides and fluorinated surfaces, a metal atom takes 2 CH₃ in exchange for the surface's halide", "what_changes": "the surface", "here": "YF₃(010) with one added YF₃ unit"}, {"series": "On YF₃(010) with one added YF₃ unit, one Y atom takes 2 of an anionic ligand in exchange for the surface's halide", "what_changes": "the ligand", "here": "CH₃"}, {"series": "On YF₃(010) with one added YF₃ unit, one Y atom takes one CH₃ after another", "what_changes": "their number", "here": 2}], "method": {"slab": "The slab was cut from the crystal, at r²SCAN+rVV10's lattice, as a stoichiometric and nonpolar one whose ending the learned potential PET-MAD chose. Both its sides were relaxed in r²SCAN+rVV10 before its lowest atoms were held. One formula unit was then put on top, in the lowest place that the potential found, as a model of a rough surface. For this record DFT relaxed all but the 36 held atoms of the slab's 148 (Y₃₇F₁₁₁), in a periodic cell of 13.02 by 13.46 Å at 71° (1.66 nm²) that is 32.5 Å high.", "dft": "Plane-wave PAW DFT in our DFT code, with a cutoff of 570 eV (around which the plane waves fade out), the Γ point alone, Gaussian smearing of 0.02 eV and a dipole correction. Each gas is one molecule in a box, at the same cutoff. Structures were converged on r²SCAN+rVV10's own forces, to 0.03 eV/Å unless a doubt says otherwise, by our optimiser, in which a learned potential only chooses the next point. Each energy is then a single point with a search for lower electronic states, magnetic ones included. The values in HSE06-D3(BJ), rev-vdW-DF2, RPBE and ωB97M-V are such single points on r²SCAN+rVV10's structures, and not those methods' own minima or saddles. RPBE has no dispersion term, so can put a state that dispersion binds, as it does a large adsorbed molecule, far too high.", "search": "Each changed surface was searched with the potential PET-MAD-S 1.6, learned from r²SCAN without spin, with D3(BJ) added, in 144 to 480 relaxations from random starts, short hot dynamics, ligands placed anew and hops of anions. Only forms in which every ligand is whole and bonded to the reacting atom, and no other metal atom has moved by over 1.6 Å, were counted. Those counts include a deeper search, from new starts and with more moves of anions, for the surface with 2 CH₃ on its Y atom and 2 F fewer and the surface without its Y atom and 3 F. The vacancy was also searched without the limit on moves, which gained 0.1 eV at most. Molecules' shapes and spins were searched with the learned potential OrbMol-v2. DFT relaxed the lowest one or few of each, and its own lowest is given. A lower form may exist.", "crystal": "The bulk crystal is YF₃ in the space group Pnma, relaxed in r²SCAN+rVV10, with a 4×3×5 mesh of k-points."}, "known_errors": ["This sort missed our check against the temperatures at which chlorosilanes and TiCl₄ begin to etch fluoride powders, which tests only an order. Over 17 cases, the energy of an atom's whole removal from one flat face in r²SCAN+rVV10 put 28 of 38 like pairs (74%) in the measured order, where the mark was 75% and chance gives 50%. Those cases rest on seven slabs, and no other ligand or sort of surface was tested.", "A search with twice the effort and another seed led DFT to a form of one of the changed surfaces over 0.1 eV lower in 11 of 46 repeated cases (by up to 1.33 eV). Those repeats were made without any deeper search. On halides, slabs with 1.5 to 2.1 times the atoms changed 12 cases' energies by 0.076 eV on average (2.1% of their mean size), and by at most 0.22. VASP, on the same structures and where it found the same total moments, changed 26 cases' energies by 0.035 eV on average (1.3% of their mean size), and by at most 0.18. A finer k-mesh changed 24 cases' energies by 0.007 eV on average (0.2% of their mean size), and by at most 0.08.", "With two or more ligands on the atom, one search alone can miss a far lower form. ", "Molecules and crystals passed our check of the changes between like cases, against measured or tabulated enthalpies, which include the vibrations that these energies lack. r²SCAN+rVV10's mean errors, with their shares of the enthalpies' mean size, were 0.17 eV (5%) for 19 sublimations of halides, 0.10 eV (9%) for 13 gaseous dimers and adducts, 0.31 eV (33%) for 9 gas reactions that each exchange two to four F for Cl (half of it from InF₃ alone) and 0.33 eV (35%) for 4 reactions that form gaseous acetylacetonates. In the first two groups its values mostly lie above the enthalpies. On r²SCAN+rVV10's structures the four shares were 4, 8, 50 and 52% in HSE06-D3(BJ); 11, 10, 39 and 46% in rev-vdW-DF2; 43, 42, 41 and 53% in RPBE; 4, 5, 35 and 24% in ωB97M-V.", "Energies are electronic ones, extrapolated to no smearing, with no zero-point, thermal or entropy terms and no spin–orbit coupling. They hold for this slab and coverage, and the slab's size wasn't varied for this case.", "These are differences between minima. No barrier was calculated, nor any decomposition of the ligands, and each gas is the one written molecule, though some would condense or form larger ones."], "values": [{"quantity": "energy to take up the last ligand from its acid", "definition": "[the surface with 1 CH₃ on its Y atom and 1 F fewer] + CH₄ → [the surface with 2 CH₃ on its Y atom and 2 F fewer] + HF", "eV": {"r²SCAN+rVV10": 3.06, "HSE06-D3(BJ)": 2.9, "rev-vdW-DF2": 2.98, "RPBE": 3.18, "ωB97M-V": 3.0}, "agreement": "The 4 methods with dispersion agree on the sign, and span 0.16 eV, or 5% of r²SCAN+rVV10's value. RPBE, without dispersion, has the same sign as r²SCAN+rVV10."}, {"quantity": "energy for the atom to leave with its ligands", "definition": "[the surface with 2 CH₃ on its Y atom and 2 F fewer] → [the surface without its Y atom and 3 F] + YF(CH₃)₂", "eV": {"r²SCAN+rVV10": 3.13, "HSE06-D3(BJ)": 3.04, "rev-vdW-DF2": 2.64, "RPBE": 1.37, "ωB97M-V": 3.11}, "agreement": "The 4 methods with dispersion agree on the sign, and span 0.49 eV, or 16% of r²SCAN+rVV10's value. RPBE, without dispersion, has the same sign as r²SCAN+rVV10."}, {"quantity": "energy for the atom to leave as its plain halide", "definition": "[the starting surface] → [the surface without its Y atom and 3 F] + YF₃", "eV": {"r²SCAN+rVV10": 3.49, "HSE06-D3(BJ)": 3.33, "rev-vdW-DF2": 3.0, "RPBE": 1.92, "ωB97M-V": 3.41}, "agreement": "The 4 methods with dispersion agree on the sign, and span 0.49 eV, or 14% of r²SCAN+rVV10's value. RPBE, without dispersion, has the same sign as r²SCAN+rVV10."}, {"quantity": "energy of the whole removal from this site", "definition": "[the starting surface] + 2 CH₄ → [the surface without its Y atom and 3 F] + YF(CH₃)₂ + 2 HF", "eV": {"r²SCAN+rVV10": 8.99, "HSE06-D3(BJ)": 8.6, "rev-vdW-DF2": 8.37, "RPBE": 7.25, "ωB97M-V": 8.84}, "agreement": "The 4 methods with dispersion agree on the sign, and span 0.62 eV, or 7% of r²SCAN+rVV10's value. RPBE, without dispersion, has the same sign as r²SCAN+rVV10."}, {"quantity": "energy of the whole removal from the bulk crystal", "definition": "[one Y atom's share of the bulk crystal] + 2 CH₄ → YF(CH₃)₂ + 2 HF", "eV": {"r²SCAN+rVV10": 10.31, "HSE06-D3(BJ)": 9.77, "rev-vdW-DF2": 9.49, "RPBE": 7.95, "ωB97M-V": 10.24}, "agreement": "The 4 methods with dispersion agree on the sign, and span 0.82 eV, or 8% of r²SCAN+rVV10's value. RPBE, without dispersion, has the same sign as r²SCAN+rVV10."}, {"quantity": "energy to take up the last ligand from another reagent", "definition": "[the surface with 1 CH₃ on its Y atom and 1 F fewer] + Al(CH₃)₃ → [the surface with 2 CH₃ on its Y atom and 2 F fewer] + AlF(CH₃)₂", "eV": {"r²SCAN+rVV10": 0.89, "HSE06-D3(BJ)": 0.86, "rev-vdW-DF2": 0.88, "RPBE": 1.12, "ωB97M-V": 0.89}, "agreement": "The 4 methods with dispersion agree on the sign, and span 0.03 eV, or 3% of r²SCAN+rVV10's value. RPBE, without dispersion, has the same sign as r²SCAN+rVV10."}, {"quantity": "energy of the whole removal from this site by that reagent", "definition": "[the starting surface] + 2 Al(CH₃)₃ → [the surface without its Y atom and 3 F] + YF(CH₃)₂ + 2 AlF(CH₃)₂", "eV": {"r²SCAN+rVV10": 4.65, "HSE06-D3(BJ)": 4.52, "rev-vdW-DF2": 4.17, "RPBE": 3.13, "ωB97M-V": 4.61}, "agreement": "The 4 methods with dispersion agree on the sign, and span 0.48 eV, or 10% of r²SCAN+rVV10's value. RPBE, without dispersion, has the same sign as r²SCAN+rVV10."}], "notes": ["In the search for the surface with 2 CH₃ on its Y atom and 2 F fewer, the learned potential met a form 1.85 eV below its own lowest, in which a ligand broke up or bonded to another atom than a metal's, and which DFT didn't calculate. That potential is unreliable where electrons pass to such a metal: it put a hydride on ZrF₄ 2.2 eV lower with its H moved to an F, which in r²SCAN+rVV10 is 2.7 eV higher.", "With 2 CH₃, a form with a ligand on a neighbouring atom may lie lower."], "states": {"about": "All of these are r²SCAN+rVV10's, unless a key names another method. An atom's number is its place in the cell, and a bonded neighbour is any atom within about 1.3 times the sum of the covalent radii. A slab's gap and edges are those of the whole thin slab at its k-points, surface states and underside included, so they aren't the material's own. Where a molecule has no bound empty level, its LUMO is a state of its box. The dipole is the whole cell's, and is positive where its positive end is on top. Numbers differ from state to state. Positions are those of the reacting atom, its ligands and their bonded neighbours, or of the atoms around a vacancy, with the vacuum along +z.", "each": [{"state": "the starting surface", "formula": "Y₃₇F₁₁₁", "bonded_neighbours_Å": {"Y145": "F146 1.98, F148 2.11, F147 2.16, F130 2.22, F131 2.37, F105 2.49"}, "bonds_that_tie_it_to_the_surface_Å": {"Y145": [2.11, 2.16, 2.22, 2.37, 2.49]}, "bader_charges_e": {"Y145": 2.36}, "gap_eV": {"r²SCAN+rVV10": 7.2, "HSE06-D3(BJ)": 8.52}, "band_edges_from_the_vacuum_eV": {"r²SCAN+rVV10": {"highest_filled": -9.33, "lowest_empty": -2.13}, "HSE06-D3(BJ)": {"highest_filled": -10.44, "lowest_empty": -1.92}}, "dipole_e_Å": -0.48, "positions_Å": "F105 6.87 3.29 14.33; F130 4.60 3.50 15.76; F131 5.82 1.09 15.51; Y145 6.50 2.97 16.78; F146 6.09 2.66 18.69; F147 6.69 5.06 16.26; F148 8.32 2.03 16.26"}, {"state": "the surface with 1 CH₃ on its Y atom and 1 F fewer", "formula": "Y₃₇CH₃F₁₁₀", "other_starts_relaxed_by_dft_lie_higher_by_eV": [0.3], "bonded_neighbours_Å": {"Y145": "F147 2.11, F146 2.16, F130 2.21, F131 2.37, F105 2.57, C148 2.34"}, "bonds_that_tie_it_to_the_surface_Å": {"Y145": [2.11, 2.16, 2.21, 2.37, 2.57]}, "ligands'_bonds_to_metal_atoms_Å": ["CH₃: C148–Y145 2.34"], "rise_from_its_starting_place_Å": 0.03, "bader_charges_e": {"Y145": 2.28, "C148": -0.58, "sum over the ligands": -0.68}, "gap_eV": {"r²SCAN+rVV10": 3.79, "HSE06-D3(BJ)": 4.66}, "dipole_e_Å": -0.35}, {"state": "the surface with 2 CH₃ on its Y atom and 2 F fewer", "formula": "Y₃₇C₂H₆F₁₀₉", "other_starts_relaxed_by_dft_lie_higher_by_eV": [0.03, 0.03, 0.18], "bonded_neighbours_Å": {"Y145": "F146 2.12, F130 2.16, F131 2.37, F105 2.54, C151 2.35, C147 2.52, H148 2.38"}, "bonds_that_tie_it_to_the_surface_Å": {"Y145": [2.12, 2.16, 2.37, 2.54]}, "ligands'_bonds_to_metal_atoms_Å": ["CH₃: C147–Y32 2.53, C147–Y145 2.52", "CH₃: C151–Y145 2.35"], "rise_from_its_starting_place_Å": 0.04, "bader_charges_e": {"Y145": 2.23, "C147": -0.6, "C151": -0.57, "sum over the ligands": -1.34}, "gap_eV": {"r²SCAN+rVV10": 3.74, "HSE06-D3(BJ)": 4.59}, "band_edges_from_the_vacuum_eV": {"r²SCAN+rVV10": {"highest_filled": -5.73, "lowest_empty": -1.99}, "HSE06-D3(BJ)": {"highest_filled": -6.36, "lowest_empty": -1.77}}, "dipole_e_Å": -0.35, "positions_Å": "Y32 4.52 2.26 14.07; F105 6.78 3.26 14.31; F130 6.52 4.98 16.24; F131 5.88 1.01 15.52; Y145 6.50 2.90 16.82; F146 8.32 2.01 16.22; C147 4.06 3.32 16.31; H148 4.23 3.33 17.41; H149 3.77 4.36 16.11; H150 3.13 2.74 16.24; C151 6.35 2.63 19.14; H152 5.84 1.70 19.43; H153 7.35 2.57 19.59; H154 5.83 3.44 19.67"}, {"state": "CH₄", "formula": "CH₄", "bonded_neighbours_Å": {"H1": "C2 1.09"}, "bader_charges_e": {"H1": -0.01, "C2": 0.02}}, {"state": "HF", "formula": "HF", "bonded_neighbours_Å": {"H1": "F2 0.92"}, "bader_charges_e": {"H1": 0.72, "F2": -0.72}}, {"state": "the surface without its Y atom and 3 F", "formula": "Y₃₆F₁₀₈", "bonded_neighbours_Å": {"F130": "Y32 2.22, Y31 2.22", "F131": "Y10 2.22, Y32 2.22", "F105": "Y28 2.27, Y31 2.39, Y32 2.46", "Y28": "8 F at 2.22 to 2.46", "Y31": "8 F at 2.22 to 2.45"}, "gap_eV": {"r²SCAN+rVV10": 7.86, "HSE06-D3(BJ)": 9.2}, "dipole_e_Å": 0.0, "positions_Å": "Y28 9.03 2.39 14.11; Y31 6.16 5.57 14.11; F105 6.96 3.32 14.15; F130 4.95 4.20 15.37; F131 5.91 1.01 15.37"}, {"state": "YF(CH₃)₂", "formula": "YC₂H₆F", "bonded_neighbours_Å": {"Y1": "F2 1.98, C7 2.34, C3 2.34"}, "bader_charges_e": {"Y1": 2.09, "F2": -0.77, "C3": -0.56, "C7": -0.56}, "homo_lumo_gap_eV": {"r²SCAN+rVV10": 3.39, "HSE06-D3(BJ)": 3.87}, "positions_Å": "Y1 9.18 7.76 8.42; F2 9.07 7.40 6.47; C3 7.17 7.32 9.52; H4 7.25 7.40 10.62; H5 6.42 8.06 9.23; H6 6.72 6.34 9.32; C7 9.81 9.96 8.89; H8 10.17 10.09 9.92; H9 10.57 10.38 8.23; H10 8.93 10.61 8.80"}, {"state": "YF₃", "formula": "YF₃", "bonded_neighbours_Å": {"Y1": "F2 1.99, F4 1.99, F3 1.99"}, "bader_charges_e": {"Y1": 2.32, "F4": -0.77}}, {"state": "Al(CH₃)₃", "formula": "AlC₃H₉", "bonded_neighbours_Å": {"Al1": "C2 1.95, C10 1.95, C6 1.95"}, "bader_charges_e": {"Al1": 2.35, "C10": -0.75}}, {"state": "AlF(CH₃)₂", "formula": "AlC₂H₆F", "bonded_neighbours_Å": {"Al1": "F2 1.66, C3 1.94, C7 1.94"}, "bader_charges_e": {"Al1": 2.41, "F2": -0.89, "C7": -0.77}}]}, "run_times": ["r²SCAN+rVV10 relaxation in our DFT code, with the learned potential PET-MAD choosing the steps, 9 runs (144 to 154 atoms): 86 to 180 s each on 16 vCPUs (AMD EPYC, Intel Xeon).", "r²SCAN+rVV10 single point in our DFT code, with a search for lower electronic states, 9 runs (144 to 154 atoms): 148 to 462 s each on 16 vCPUs (AMD EPYC, AMD EPYC 9755, Intel Xeon).", "search for low forms with the learned potential PET-MAD and D3(BJ), 8 runs (144 to 154 atoms): 2,013 to 6,171 s each on 16 vCPUs (AMD EPYC, Intel Xeon).", "rev-vdW-DF2 single point in our DFT code, with a search for lower electronic states, 5 runs (144 to 154 atoms): 72 to 302 s each on 16 vCPUs (AMD EPYC, Intel Xeon).", "RPBE single point in our DFT code, with a search for lower electronic states, 5 runs (144 to 154 atoms): 53 to 310 s each on 16 vCPUs (AMD EPYC, Intel Xeon).", "HSE06-D3(BJ) single point in our DFT code, with a search for lower electronic states, 5 runs (144 to 154 atoms): 21 to 25 s each on one H100.", "ωB97M-V single point in our DFT code, with a search for lower electronic states, 5 runs (144 to 154 atoms): 54 to 85 s each on one H100.", "search for a molecule's low forms with the learned potential OrbMol-v2, 6 runs (2 to 13 atoms): 12 to 18 s each on 8 vCPUs (AMD EPYC, Intel Xeon).", "r²SCAN+rVV10 relaxation of a molecule in our DFT code, with the learned potential OrbMol-v2 choosing the steps, 6 runs (2 to 13 atoms): 12 to 36 s each on 16 vCPUs (AMD EPYC).", "r²SCAN+rVV10 single point of a molecule in our DFT code, with a search for lower electronic states, 6 runs (2 to 13 atoms): 32 to 57 s each on 8 vCPUs (AMD EPYC).", "rev-vdW-DF2 single point of a molecule in our DFT code, with a search for lower electronic states, 6 runs (2 to 13 atoms): 18 to 49 s each on 8 vCPUs (AMD EPYC).", "RPBE single point of a molecule in our DFT code, with a search for lower electronic states, 6 runs (2 to 13 atoms): 9 to 19 s each on 8 vCPUs (AMD EPYC).", "HSE06-D3(BJ) single point of a molecule in our DFT code, with a search for lower electronic states, 5 runs (2 to 13 atoms): 19 to 41 s each on 8 vCPUs (AMD EPYC).", "ωB97M-V single point of a molecule in our DFT code, with a search for lower electronic states, 3 runs (2 to 5 atoms): 66 to 103 s each on 8 vCPUs (AMD EPYC).", "HSE06-D3(BJ) single point of a molecule in our DFT code, with a search for lower electronic states (10 atoms): 10 s on one H200.", "ωB97M-V single point of a molecule in our DFT code, with a search for lower electronic states, 3 runs (10 to 13 atoms): 18 to 19 s each on one H200.", "a run of our DFT code that needed more memory, 2 runs (10 to 13 atoms): 31 to 49 s each on 8 vCPUs (AMD EPYC).", "r²SCAN+rVV10 single point of the bulk crystal in our DFT code, with a search for lower electronic states (16 atoms): 11 s on 16 vCPUs (AMD EPYC).", "rev-vdW-DF2 single point of the bulk crystal in our DFT code, with a search for lower electronic states (16 atoms): 7 s on 16 vCPUs (AMD EPYC).", "RPBE single point of the bulk crystal in our DFT code, with a search for lower electronic states (16 atoms): 6 s on 16 vCPUs (AMD EPYC).", "HSE06-D3(BJ) single point of the bulk crystal in our DFT code, with a search for lower electronic states (16 atoms): 19 s on one H100.", "ωB97M-V single point of the bulk crystal in our DFT code, with a search for lower electronic states (16 atoms): 21 s on one H100."]}